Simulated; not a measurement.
{"formula": "MgGaVO4", "space_group": "Imma", "property": "surface energy and band edges", "of": {"face": "(1 1 0)", "terminations": ["Ga, with MgVO4 at 1.04 Å beneath it as cut", "MgVO4, with Ga at 1.04 Å beneath it as cut"]}, "method": {"name": "r²SCAN+U (U = 1 eV on V) on a slab, with HSE06 for the band edges that are marked so", "program": "dft"}, "notes": ["The cut breaks 5.8 Ga–O (1.86 to 1.88 Å), 5.8 Mg–O (2.05 Å) and 5.8 V–O (2.05 Å) bonds per nm², for the two new faces together.", "The slab's two sides differ, so its energy and stress are their means, and any pair of numbers is in the order of the terminations.", "The slab is bare and stoichiometric. A learned potential (PET-OMat) chose its cut and starting positions, from which r²SCAN+U relaxed it, with its middle held.", "The remaining notes are on the crystal's structure and ground state.", "In our tests on oxides, the gap in r²SCAN with a U missed measured ones by 0.5 eV on average, and was about as often too wide as too narrow.", "r²SCAN+U can choose the wrong magnetic order, or give one to a crystal that really has none."], "caution": "Some of these results are doubtful; see the notes after them.", "values": {"mean_surface_energy_J_per_m2": null, "ionisation_energy_eV": null, "electron_affinity_eV": null}, "structure": {"cell": {"a": 5.899, "b": 5.883, "c": 8.304}, "sites": [["Mg", "4c", 0.25, 0.25, 0.25], ["Ga", "4e", 0, 0.25, 0.6313], ["V", "4a", 0, 0, 0], ["O", "8h", 0, 0.0076, 0.238], ["O", "8i", 0.2418, 0.25, 0.0015]], "relaxed_in": "r²SCAN+U (U = 1 eV on V)", "starting_structure": "a calculated one from the Alexandria database", "slab": {"atoms": 140, "thickness_A": 20.8, "surface_cell": {"a": 5.88, "b": 11.76, "gamma": 90.2}}}, "ground_state": {"method": "r²SCAN+U", "program": "dft", "energy_above_hull_meV_per_atom": 0, "magnetic_order": "antiferromagnetic"}, "notes_on_the_results": {"notes": ["Those differ slightly, which adds to the error of any difference between the runs, and can by itself fail a check.", "The slab, or the cell that it's set against, may not have kept the crystal's state of spins and orbitals, since the slab has under a quarter of that cell's gap. So its figures are unreliable, and none is given as a value.", "In the slab's middle, the orbitals that have a U started from the crystal's own filling. Near its faces they went on from a thinner slab's, which had started from that too. The free atoms were slightly shaken. Some or all of the outer V ions ended in another filling than the crystal's. The outer ions' other fillings weren't searched, and one may lie lower."], "on_the_method": {"known_error": "None applies, since it gives no value."}}, "run_times": {"this_property": ["The learned potential PET-OMat, first guess at the structure, which DFT may not use (28 atoms): 12 s on 4 vCPUs (AMD EPYC).", "The learned potential PET-OMat, screening and relaxations of candidate slabs, 4 runs: from 69 s (at most 96 atoms, 1 face) to 4.8 min (at most 200 atoms, 5 faces) on 16 vCPUs (Intel Xeon), summing to 12 min.", "r²SCAN+U single point, 2 runs (140 atoms, spin-polarised, cell with vacuum): 30 min (8 k-points) and 2.0 h (50 k-points) on 32 vCPUs.", "r²SCAN+U single point (84 atoms, 16 k-points, spin-polarised, cell with vacuum): 22 min on 16 vCPUs (Intel Xeon).", "r²SCAN+U single point, 26 runs (spin-polarised): from 7 s (28 atoms, 48 k-points) to 63 min (84 atoms, 100 k-points, cell with vacuum) on 16 vCPUs, summing to 3.3 h.", "r²SCAN+U single point, 2 runs (140 atoms, 50 k-points, spin-polarised, cell with vacuum): 27 to 45 min each on 32 vCPUs.", "r²SCAN+U relaxation in a fixed cell, 13 runs (spin-polarised): from 68 s (28 atoms, 48 k-points, 5 steps) to 23 min (140 atoms, 8 k-points, cell with vacuum, 9 steps) on 16 vCPUs, summing to 1.8 h.", "r²SCAN+U single point with band energies, 4 runs (spin-polarised, cell with vacuum): from 13 min (84 atoms, 25 k-points, bands at 38 k-points) to 26 min (140 atoms, 15 k-points, bands at 22 k-points) on 16 vCPUs (Intel Xeon), summing to 73 min.", "r²SCAN+U single point with band energies (28 atoms, 24 k-points, bands at 1 k-point, spin-polarised): 33 s on 4 vCPUs (Intel Xeon).", "HSE06 single point with band energies (28 atoms, 24 k-points, bands at 2 k-points, spin-polarised): 43 s on 16 vCPUs (AMD EPYC).", "HSE06 single point, 3 runs (84 atoms, 6 k-points, spin-polarised, cell with vacuum): 2.2 to 3.0 h each on 32 vCPUs (Intel Xeon), summing to 7.9 h.", "HSE06 single point (56 atoms, 9 k-points, spin-polarised, cell with vacuum): 40 min on 16 vCPUs (AMD EPYC).", "Together these used 492 vCPU-hours.", "These runs were for 6 cuts of its faces together."]}}